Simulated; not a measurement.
{"formula": "Li2PdP2O7", "space_group": "Imma", "property": "elastic stiffness", "method": {"name": "r²SCAN, from the stresses under strains of about 1% with the atoms relaxed, at 0 K", "program": "dft", "known_error": "In our tests of r²SCAN on semiconductors and insulators without moments, the bulk modulus was typically 6% from the measured one (167 crystals), and the shear modulus 4%, mostly too high (57)."}, "notes": ["The constants are the independent ones, in Voigt's notation, with x along a and y in the plane of a and b.", "The first three moduli are a polycrystal's, as Hill's means of Reuss's and Voigt's bounds, and they give the sound speeds and the Debye temperature. The hydrostatic bulk modulus is a single crystal's, in the limit of zero pressure. The minimum conductivity is Cahill's estimate of what vibrations alone would carry in the same solid fully disordered, at high temperature, and isn't the crystal's.", "An elastically stable crystal can still have unstable vibrations.", "The remaining notes are on the crystal's structure and ground state.", "In our tests on compounds of Rh, Ir, Pd, Pt or Au with oxygen or a halogen, the gap in r²SCAN was typically 30 to 50% narrower than HSE06's, which may itself be too wide."], "caution": "Some of these results are doubtful; see the notes after them.", "structure": {"cell": {"a": 6.389, "b": 13.036, "c": 7.177}, "sites": [["Li", "8g", 0.25, 0.0212, 0.25], ["Pd", "4c", 0.25, 0.25, 0.25], ["P", "8h", 0, 0.1399, 0.5549], ["O", "4e", 0, 0.25, 0.6554], ["O", "8h", 0, 0.0585, 0.7018], ["O", "16j", 0.2003, 0.1352, 0.4351]], "relaxed_in": "r²SCAN", "starting_structure": "a calculated one from the Materials Project"}, "values": {"bulk_modulus_GPa": 32.6, "shear_modulus_GPa": 21.5, "young_modulus_GPa": 52.9, "poisson_ratio": 0.23, "elastically_stable": true, "elastic_constants_GPa": {"C11": 41.4, "C12": 21.6, "C13": 21.5, "C22": 156, "C23": 12.2, "C33": 32.0, "C44": 27.5, "C55": 33.3, "C66": 13.7}, "density_g_per_cm3": 3.27, "hydrostatic_bulk_modulus_GPa": 27.3, "bulk_modulus_bounds_GPa": [27.3, 37.8], "shear_modulus_bounds_GPa": [16.5, 26.5], "universal_anisotropy_index": 3.4, "bulk_over_shear_modulus": 1.51, "young_moduli_along_x_y_z_GPa": [25.8, 145, 20.8], "linear_compressibilities_along_x_y_z_per_TPa": [10.6, 3.14, 22.9], "longitudinal_sound_speed_km_per_s": 4.33, "transverse_sound_speed_km_per_s": 2.57, "mean_sound_speed_km_per_s": 2.84, "debye_temperature_K": 365, "minimum_lattice_thermal_conductivity_W_per_m_K": 0.98}, "ground_state": {"method": "r²SCAN", "program": "dft", "energy_above_hull_meV_per_atom": 7, "magnetic_order": "none"}, "notes_on_the_results": {"notes": ["The crystal is so anisotropic that its polycrystal's moduli are only a rough guide.", "The remaining notes are on the crystal's structure and ground state.", "The crystal lies 7 meV per atom above another structure of this formula, one built by analogy with a form of Na₂PdP₂O₇, in space group Imma too but with its atoms arranged differently."]}, "run_times": {"this_property": ["r²SCAN relaxation in a fixed cell for the elastic constants, 7 runs (24 atoms, 72 k-points): from 9 s (2 steps) to 24 s (6 steps) on 16 vCPUs (AMD EPYC), summing to 2.1 min."]}}